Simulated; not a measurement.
{"formula": "Ca6PN2", "space_group": "C2/m", "property": "magnetic moments under pressure", "method": {"name": "r²SCAN, from cells of slightly less and more volume with the shape and atoms relaxed, at 0 K", "program": "dft", "known_error": "In our tests of r²SCAN on three strongly magnetic metals, the net moment's fall with pressure was within 12% of the measured one in two of them, but three times too small in YFe₂, and in 29 crystals whose d ln m/d ln V was 1 or more, another meta-GGA found no magnetic order in half, and typically differed by a factor of two in the rest."}, "notes": ["The remaining notes are on the crystal's structure and ground state.", "r²SCAN can give a metal moments that are too large, or that the real one lacks, and can choose the wrong order."], "caution": "The crystal's structure or ground state is in some doubt; see the notes after the results.", "values": {"log_moment_slope_with_log_volume": -0.02, "hydrostatic_bulk_modulus_GPa": 46.2}, "structure": {"cell": {"a": 12.594, "b": 4.843, "c": 8.613, "beta": 123.22}, "sites": [["Ca", "4i", 0.0286, 0, 0.6936], ["Ca", "4i", 0.2904, 0, 0.4177], ["Ca", "4i", 0.3435, 0, 0.9016], ["P", "2a", 0, 0, 0], ["N", "4i", 0.1784, 0, 0.5862]], "relaxed_in": "r²SCAN", "starting_structure": "a calculated one from the Alexandria database"}, "ground_state": {"method": "r²SCAN", "program": "dft", "energy_above_hull_meV_per_atom": 92, "magnetic_order": "ferromagnetic"}, "notes_on_the_results": {"notes": ["With 2% less and more volume (steps of 0.02 in ln V), and the shape and atoms relaxed, in the same magnetic order, the pressure changes by +0.96 and −0.89 GPa, which is a bulk modulus of 46.2 GPa. Each 1% of volume changes a by 0.27%, b by 0.29% and c by 0.33%, and the angles too.", "The integral of the spin density's size, which is 0.22 μB per atom, changes by +0.03% when squeezed and by −0.04% when stretched, so d ln m/d ln V is −0.02. The net moment changes by +0.001 and −0.001 μB per formula unit.", "The remaining notes are on the crystal's structure and ground state.", "A distortion to a lower symmetry shifts atoms by up to 0.02 Å, which is averaged out in the structure that is given.", "The ground state's bands, in r²SCAN, touch or overlap only slightly, and that functional can close a real gap."]}, "run_times": {"this_property": ["r²SCAN relaxation in a fixed cell, 7 runs (9 atoms, 400 k-points, spin-polarised): from 70 s (1 step) to 2.3 min (4 steps) on 16 vCPUs (Intel Xeon), summing to 12 min."]}}